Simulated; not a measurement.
{"formula": "ScTi2Al", "space_group": "Cmcm", "property": "electric field gradients and quadrupole couplings", "method": {"name": "r²SCAN", "program": "dft", "known_error": "In our tests on 74 crystals, none a known magnet or with a U, 83 quadrupole couplings lay typically 10% from the measured ones, but small ones can be far off, and in four salts with nearly degenerate d orbitals Fe's Mössbauer splittings were mostly 1.6 to 3 times too large."}, "notes": ["The gradients are for atoms at rest. Vzz is the tensor's principal value of largest size. A coupling is the size of eQVzz/h, for the isotope's tabulated quadrupole moment Q (Stone, IAEA, INDC(NDS)-0833, 2021). A site's number counts its element's sites in the structure's order.", "The gradients are those of the magnetic state, whose order, uneven filling of the orbitals or slight distortion can give a site a gradient or an asymmetry that the structure's symmetry forbids. Where it makes a site's atoms differ, the largest is given. An NQR line leaves out the hyperfine field of that order, which would split it."], "caution": "Some of these results are doubtful; see the notes after them.", "values": {"sites": {"Sc": {"Vzz_1e21_V_per_m2": -2.05, "asymmetry": 0.91, "isotope": "45Sc", "quadrupole_coupling_size_MHz": 10.9, "highest_NQR_line_MHz": 2.13}, "Ti1": {"Vzz_1e21_V_per_m2": -2.43, "asymmetry": 0.25, "isotope": "49Ti", "quadrupole_coupling_size_MHz": 14.5, "highest_NQR_line_MHz": 3.1}, "Ti2": {"Vzz_1e21_V_per_m2": 1.07, "asymmetry": 0.35, "isotope": "49Ti", "quadrupole_coupling_size_MHz": 6.38, "highest_NQR_line_MHz": 1.35}, "Al": {"Vzz_1e21_V_per_m2": 3.44, "asymmetry": 0.07, "Vzz_axis": "along a", "isotope": "27Al", "quadrupole_coupling_size_MHz": 12.2, "highest_NQR_line_MHz": 3.66}}}, "structure": {"cell": {"a": 3.24, "b": 20.705, "c": 4.536}, "sites": [["Sc", "4c", 0, 0.2011, 0.25], ["Ti", "4c", 0, 0.5707, 0.25], ["Ti", "4c", 0, 0.9561, 0.25], ["Al", "4c", 0, 0.345, 0.25]], "relaxed_in": "r²SCAN", "starting_structure": "a calculated one from the Alexandria database"}, "ground_state": {"method": "r²SCAN", "program": "dft", "energy_above_hull_meV_per_atom": 76, "magnetic_order": "antiferromagnetic"}, "notes_on_the_results": {"notes": ["By Löwdin's projections, Al's p orbital along the axis of Vzz holds 0.75 electrons, and the two across it 1.02 each on average. These counts move charge from anions to cations, so they compare only between sites with like neighbours, and to about 0.03 electron. In our tests such counts followed large changes of a gradient, but not always those of about 10%.", "At Sc, Ti1 and Ti2, a coarser mesh of k-points may change the gradient by up to a quarter, or by 0.04 × 10²¹ V/m² where it is small.", "Where the asymmetry is near 1, Vzz's sign and axis say little.", "The remaining notes are on the crystal's structure and ground state.", "Only some starts reach its moments, and DFT often gives such a metal moments that the real one lacks, so this one's may not be real.", "In its magnetic order, a distortion strains the crystal by up to 0.2% and shifts atoms by up to 0.02 Å, which is averaged out in the structure that is given."]}, "run_times": {"this_property": ["r²SCAN single point with electric field gradients, 2 runs (16 atoms, spin-polarised): 62 s (320 k-points) and 68 s (640 k-points) on 16 vCPUs (AMD EPYC).", "r²SCAN single point (16 atoms, 320 k-points, spin-polarised): 70 s on 16 vCPUs (Intel Xeon).", "Together these used 53 vCPU-minutes."]}}